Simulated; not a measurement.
{"what": "The least recoil energy that knocks F off a surface, as in sputtering and in the ion step of plasma atomic layer etching", "surface": "bare W(110), then modified (added F: 3 in the cell, or 3.5 per nm²)", "kick": "It's given to the F atom, along the outward normal.", "series": "Other records change the material, its ending, the modifier, its coverage, the kicked atoms or the angle.", "method": "Born–Oppenheimer molecular dynamics in plane-wave PAW DFT, with r²SCAN in VASP, a cutoff of 400 eV and no dipole correction. It has a shifted 2×2 mesh, Gaussian smearing of 0.2 eV, whose free energy it follows, and the PAW files F and W.", "search": "The kicked atoms are given one common velocity, and the rest start still, at 0 K. Velocity Verlet moves them on VASP's forces, with no thermostat and a time step that keeps each move under about 0.1 Å. As bonds stretch, the electrons are solved again from spin-polarised starts, and a lower state is taken. A trial near the threshold then goes back to about where that state became the lower. The energy that it still gains is added to the outward motion of the kicked atoms and their ligands. A trial ends once the leading atom has turned back, or has come clear, with whatever it carries, by 2.5 Å more than the covalent radii's sum and at least 4 Å, or by 0.8 Å less once it's over the whole slab and pulled by under 0.2 eV/Å. One that does neither in 1.6 ps or 700 steps, or that nears the slab's next image, counts as not leaving. One that is clear counts as leaving if it has energy to spare. That is its kinetic energy along the normal, less the binding that remains and the numerical drift of the total energy, of which a hot molecule, or one with atoms that weren't kicked, is charged only its rise's share. The binding comes from the slab and the fragment calculated apart, each neutral and as it stands. Kicks are tried until one that takes it off and one that doesn't lie within 6%. That assumes that a stronger kick never does less, which can fail where the atom runs into others or can take them with it. Where that seemed likely, a weaker kick was tried too.", "limits": "This is one site and one direction, and counts only the first flight. What leaves is taken to be neutral, and the electrons stay in their lowest state that was found. Their total spin is free to change, which a real flight may be too quick for, and would then cost more. There are no vibrations, which would spread the threshold, and no spin–orbit coupling, which would lower it for a heavy open-shell atom. It isn't the ion energy at which sputtering begins, since an ion passes on only part of its energy, and that has to be turned outwards.", "check_against_measurements": "Three thresholds in r²SCAN were checked against electron-beam damage. A threshold's largest part is the energy to free an atom, which was checked by 24 elements' cohesive energies, without zero-point or spin–orbit terms. In r²SCAN those are a mean of 0.36 eV (6%) off, and the differences between elements 0.51 eV (25%), of which 94% have the right sign. The three thresholds meet the marks that were set beforehand, but those differences miss theirs, of 20%, so a comparison between elemental solids is rough. Its bonds to other elements weren't checked.", "slab": "W₆₀F₃, over 85 Å². The slab was cut from the bulk crystal, with 5 atomic layers. The lowest 2 are held at the bulk's places. The modified layer is the lowest, in r²SCAN+rVV10 in our DFT code, of those that learned potentials proposed after 6,921 trial structures. A plasma leaves a layer that is less ordered, and often thicker. Its lattice is r²SCAN+rVV10's, from our DFT code. Its free atoms were relaxed in r²SCAN in VASP, to a largest force of 0.03 eV/Å.", "threshold_in_r²SCAN": {"eV": 5.32, "between_eV": [5.211, 5.498], "found": "where the spare energy vanishes, by interpolation", "the_F_leaves_just_above_it_as": "F", "ratio_to_the_frozen_removal_energy": 1.01}, "the_kicked_atoms": {"about": "In r²SCAN, before the kick. Bonds are judged by distance, up to 1.25 times the covalent radii's sum, but none is counted between a compound's cations, and only one for an H on a non-metal. Bader's charges scatter by about 0.1 e between like atoms.", "kicked_mass_Da": 19.0, "depth_of_the_F_under_the_highest_atom_Å": 0.0, "bonds_to_the_rest_Å": {"F–W": [2.1, 2.14]}, "Bader_charges_e": {"the_kicked_F": -0.68, "mean_of_the_atoms_that_hold_it": {"W": 0.23}}}, "frozen_removal_energy": {"about": "The energy to take the kicked atoms far away with every atom frozen, theirs and the slab's, as single points on the r²SCAN structure. The slab and the free atoms are each neutral, and each the lowest that a few starting spins led to. The other methods start from r²SCAN's electronic states, and only rVV10 has long-range dispersion. Nothing relaxes, so it's more than a desorption energy.", "eV": {"r²SCAN": 5.26, "r²SCAN+rVV10": 5.34, "PBEsol": 5.58, "RPBE": 4.81}, "the_methods": "agree that it costs energy", "spread_eV": 0.77, "spread_%_of_r²SCAN's": 14.6, "moments_in_r²SCAN_μB": {"free F": 1, "the slab that is left": 0.0}}, "trials_in_r²SCAN": [{"kick_eV": 5.211, "outcome": "F comes clear, but would fall back", "after_fs": 74, "steps_calculated": 38, "highest_rise_Å": 2.99, "kinetic_energy_along_the_normal_eV": 0.62, "binding_that_remains_eV": 0.75, "spare_eV": -0.11, "gained_by_changes_of_spin_state_eV": 0.02, "drift_of_the_total_energy_%_of_the_kick": -0.2}, {"kick_eV": 5.498, "outcome": "F leaves", "after_fs": 67, "steps_calculated": 36, "highest_rise_Å": 3.01, "kinetic_energy_along_the_normal_eV": 0.91, "binding_that_remains_eV": 0.75, "spare_eV": 0.18, "gained_by_changes_of_spin_state_eV": 0.04, "drift_of_the_total_energy_%_of_the_kick": -0.4}, {"kick_eV": 7.66, "outcome": "F leaves", "after_fs": 44, "steps_calculated": 33, "highest_rise_Å": 2.95, "kinetic_energy_along_the_normal_eV": 3.09, "binding_that_remains_eV": 0.77, "spare_eV": 2.35, "gained_by_changes_of_spin_state_eV": 0.01, "drift_of_the_total_energy_%_of_the_kick": -0.3}], "the_slowest_flight_that_left": {"about": "In r²SCAN, after the kick of 5.498 eV. The rise, the kinetic energy and the pull are along the normal, for the centre of mass of the kicked atoms with any ligands that hung on them, less any that have broken away. Their moment is that within the PAW spheres, which hold only part of it.", "columns": ["fs", "rise_Å", "kinetic_energy_eV", "the_cell's_potential_energy_eV", "pull_back_eV_per_Å", "moment_μB"], "rows": [[7.44, 0.54, 4.48, 1.03, 2.87, 0.0], [16.12, 1.07, 3.01, 2.47, 2.43, 0.0], [24.89, 1.51, 2.07, 3.39, 1.77, 0.0], [37.8, 2.04, 1.33, 4.11, 1.08, 0.0], [53.1, 2.57, 1.06, 4.35, 0.4, 0.44], [67.26, 3.01, 0.91, 4.43, 0.19, 0.5]], "hardest_pull_eV_per_Å": 2.93, "at_a_rise_of_Å": 0.62, "as_F_comes_clear": {"angle_from_the_normal_deg": 5, "kinetic_energy_of_its_sideways_motion_eV": 0.01, "kinetic_energy_of_the_slab_eV": 0.13, "largest_move_of_an_atom_of_the_slab_Å": 0.09}}, "least_energy_of_a_particle_that_could_give_the_kick": {"about": "By the kinematics of one elastic head-on collision, from the r²SCAN threshold. They hold only for one direct hit from behind the atom, as by an electron that has crossed a thin foil, and aren't thresholds for a plasma's ions.", "an_ion_eV": {"He": 9.26, "Ne": 5.33, "Ar": 6.09, "Kr": 8.83, "Xe": 12.0}, "an_electron_keV": 44.2}, "tests_of_the_method": {"The frozen removal energy in r²SCAN on a shifted 4×4 mesh": {"eV": 5.22, "difference_eV": -0.03, "difference_%": -0.6}}, "structure": {"about": "In Å, with atoms counted from 0.", "cell": [[10.485, 0.0, 0.0], [-3.813, 8.088, 0.0], [0.0, 0.0, 24.5]], "symbols": ["W", "W", "W", "W", "W", "W", "W", "W", "W", "W", "W", "W", "W", "W", "W", "W", "W", "W", "W", "W", "W", "W", "W", "W", "W", "W", "W", "W", "W", "W", "W", "W", "W", "W", "W", "W", "W", "W", "W", "W", "W", "W", "W", "W", "W", "W", "W", "W", "W", "W", "W", "W", "W", "W", "W", "W", "W", "W", "W", "W", "F", "F", "F"], "positions": [[-0.477, 4.718, 2.0], [0.0, 7.414, 2.0], [1.43, 0.674, 2.0], [1.906, 3.37, 2.0], [2.383, 6.066, 2.0], [4.289, 2.022, 2.0], [4.766, 4.718, 2.0], [5.242, 7.414, 2.0], [6.672, 0.674, 2.0], [7.149, 3.37, 2.0], [-2.86, 6.066, 2.0], [-0.953, 2.022, 2.0], [0.953, 5.392, 4.235], [5.242, 0.0, 4.235], [2.86, 1.348, 4.235], [3.336, 4.044, 4.235], [3.813, 6.74, 4.235], [5.719, 2.696, 4.235], [6.196, 5.392, 4.235], [0.0, 0.0, 4.235], [8.102, 1.348, 4.235], [-1.906, 4.044, 4.235], [-1.43, 6.74, 4.235], [0.477, 2.696, 4.235], [2.385, 6.062, 6.48], [6.668, 0.667, 6.465], [4.286, 2.021, 6.477], [4.759, 4.711, 6.467], [5.246, 7.411, 6.453], [7.145, 3.369, 6.457], [-2.856, 6.067, 6.457], [1.434, 0.681, 6.465], [-0.957, 2.025, 6.453], [-0.47, 4.725, 6.467], [0.003, 7.415, 6.477], [1.904, 3.374, 6.48], [3.822, 6.738, 8.699], [8.102, 1.336, 8.675], [5.709, 2.692, 8.706], [6.199, 5.403, 8.682], [0.0, 0.012, 8.676], [-1.91, 4.032, 8.682], [-1.42, 6.744, 8.706], [2.863, 1.347, 8.716], [0.467, 2.698, 8.699], [0.951, 5.4, 8.745], [5.239, 0.001, 8.716], [3.338, 4.036, 8.745], [5.246, 7.413, 10.828], [-0.957, 2.023, 10.828], [7.208, 3.362, 10.786], [-2.919, 6.075, 10.786], [1.417, 0.681, 10.836], [-0.533, 4.704, 10.878], [-0.039, 7.471, 10.909], [4.329, 1.966, 10.91], [1.825, 3.33, 10.877], [2.464, 6.106, 10.877], [6.685, 0.667, 10.836], [4.822, 4.733, 10.878], [-0.154, 6.017, 12.475], [4.447, 3.421, 12.475], [2.146, 4.718, 12.449]], "held_atoms": [0, 1, 2, 3, 4, 5, 6, 7, 8, 9, 10, 11, 12, 13, 14, 15, 16, 17, 18, 19, 20, 21, 22, 23], "kicked_atoms": [60], "direction_of_the_kick": [0, 0, 1], "moves_of_over_0.2_Å_by_the_end_of_the_trial_at_5.498_eV": {"F 60": [-0.14, 0.05, 3.01]}}, "run_times": ["r²SCAN relaxation in VASP (63 atoms): 1,518 s on 32 vCPUs (AMD EPYC).", "single point in VASP (r²SCAN), 7 runs (62 to 63 atoms): 198 to 841 s each on 32 vCPUs (AMD EPYC, Intel Xeon).", "single points of a free atom or molecule in VASP, in several spin states (r²SCAN) (1 atoms): 45 s on 16 vCPUs (AMD EPYC).", "a leg of a r²SCAN trajectory in VASP, 9 runs (63 atoms): 2,626 to 9,404 s each on 32 vCPUs (AMD EPYC, Intel Xeon).", "single points in VASP (r²SCAN, r²SCAN+rVV10, PBEsol, RPBE), 2 runs (62 to 63 atoms): 298 to 388 s each on 32 vCPUs (AMD EPYC, Intel Xeon).", "single points of a free atom or molecule in VASP, in several spin states (r²SCAN, r²SCAN+rVV10, PBEsol, RPBE) (1 atoms): 59 s on 16 vCPUs (AMD EPYC).", "r²SCAN single point in VASP, with Bader's charges by critic2 (63 atoms): 225 s on 32 vCPUs (AMD EPYC)."]}